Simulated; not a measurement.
{"material": "Pm-3m LaPd₃(111) on P-62m Pt₂Ge(11-21)", "family": "joints between two conductors", "design": {"substrate": "Pt2Ge", "film": "LaPd3", "fit": 1}, "method": "One abrupt interface between two stoichiometric slabs in vacuum, at 0 K, with the film strained to the substrate. Indices are on the axes of each space group's standard setting. Each crystal was relaxed beforehand in r²SCAN+rVV10 in VASP. The learned potential PET-MAD ranked its faces and endings, and with D3 chose the arrangement, and but for magnetic metals and some other magnets set the film's thinning and inner displacements and each slab's far face, which DFT holds as they are. r²SCAN+rVV10 in our DFT code (PAW, 480 eV, dipole correction) relaxed up to 6 Å on each side of the interface, and the same atoms of each slab alone, for up to three pairs of endings. The values are those of the pair with the highest work of separation less the cost of its two cuts, which is the potential's less what the bare slabs gain in DFT.", "check_against_measurements": {"summary": "The works were compared with published values for 30 pairs. The 6 pairs of solid elements, whose values rest on estimated surface energies, were 0.27 J/m² off (root mean square), but the 24 of a metal on a carbide, nitride or boride, mostly measured as liquid drops and then raised by 28% (the median by which the solid metals' calculated surface energies exceed their liquids' measured surface tensions), were 1.3 J/m² too high on average, and their differences hardly beat predicting none (1.15 against 1.26 J/m²). The work functions of 41 faces, nearly all of elements, were 0.31 eV off, and 0.11 eV too low on average. Works between other compounds, and the distance, are unchecked. About a fifth of the library was added after this comparison: most of its magnets, ordered alloys and semimetals, every crystal of over 24 atoms, and those with Pr, Nd or a noble gas.", "properties": {"work of separation": {"bar": "missed, with an error in a change of 1.18 J/m², against a bar of 0.45 and 1.44 for predicting no change", "least_change_taken_as_resolved": "1.45 J/m²"}, "contact potential": {"bar": "missed, with an error in a change of 0.41 eV, against a bar of 0.30 and 0.82 for predicting no change", "least_change_taken_as_resolved": "0.45 eV"}}}, "warnings": ["Nothing tests how far the two crystals would react in time, or whether this interface could be grown. Other faces, endings or oxygen contents can give very different values."], "caution": "Some of these results are doubtful; see the notes after them.", "substrate": {"formula": "Pt2Ge", "space_group": "P-62m", "lattice_lengths_A": [6.712, 6.712, 3.548], "face": "(11-21)", "cells_in_the_ending": 1, "outer_planes_before_relaxing": "Pt₂Ge₂, Pt₃ at 0.7 Å, PtGe at 1.1 Å, Pt₂Ge₂ at 2.6 Å", "on_the_relaxed_bare_face": "each element's outermost atom lies at a depth of 0.0 Å for Pt and 0.0 Å for Ge", "bare_work_function_eV": 5.26}, "film": {"formula": "LaPd3", "space_group": "Pm-3m", "lattice_lengths_A": [4.184, 4.184, 4.184], "face": "(111)", "cells_in_the_ending": 1, "outer_planes_before_relaxing": "LaPd₃, LaPd₃ at 2.4 Å", "on_the_relaxed_bare_face": "each element's outermost atom lies at a depth of 0.0 Å for La and 0.4 Å for Pd", "note": "The lattice lengths are the unstrained crystal's, and the bare levels the strained film's.", "bare_work_function_eV": 3.47}, "fit": "4 cells of LaPd₃(111) on 2 of Pt₂Ge(11-21), with [1-21] along [11-2-6], in 113.5 Å² and 170 atoms; the film is strained by −1.8% and −4.7% in the plane and +3.2% along its normal", "values": {"work_of_separation_J_per_m2": 2.73, "shortest_distance_across_A": 2.48, "contact_potential_eV": -1.79}, "standard_errors": {}, "definitions": {"work_of_separation_J_per_m2": "The energy to part the interface into two relaxed slabs, with the film still strained.", "shortest_distance_across_A": "The shortest distance between an atom of the substrate and one of the film.", "contact_potential_eV": "The film's work function less the substrate's, on the bare faces that join."}, "search": ["the learned potential PET-MAD, with D3's dispersion, relaxed 32 placings, and has a work of separation of 2.88 J/m² for this one", "Pt₂Ge ends, before relaxing and in one cell of its face, in Pt₂Ge₂, Pt₃ at 0.7 Å, PtGe at 1.1 Å, Pt₂Ge₂ at 2.6 Å", "LaPd₃ ends, before relaxing and in one cell of its face, in LaPd₃, LaPd₃ at 2.4 Å"], "other_endings": [], "bonding": "shortest distance across 2.48 Å (Pd–Ge, the film's atom first); contacts within 1.17 times their covalent radii and 0.7 Å of both atoms' shortest: Pd–Ge 5.3 per nm² at 2.48–2.96 Å, Pd–Pt 20.3 per nm² at 2.72–3.20 Å, La–Pt 8.8 per nm² at 2.97–3.36 Å, La–Ge 0.9 per nm² at 3.58 Å", "structure": {"cell_A": [[-6.283, 7.478, 0.0], [-8.9, -7.478, 0.0], [0.0, 0.0, 38.4]], "symbols": "Ge Pt Pt Pt Pt Pt Pt Ge Ge Ge Pt Pt Pt Pt Pt Pt Ge Ge Ge Pt Pt Pt Pt Pt Pt Ge Ge Ge Pt Pt Pt Pt Pt Pt Ge Ge Ge Pt Pt Pt Pt Pt Pt Ge Ge Ge Pt Pt Pt Pt Pt Pt Ge Ge Ge Pt Pt Pt Pt Pt Pt Ge Ge Ge Pt Pt Pt Pt Pt Pt Ge Ge Ge Pt Pt Pt Pt Pt Pt Ge Ge Ge Pt Pt Pt Pt Pt Pt Ge Ge La Pd Pd Pd La Pd Pd Pd La Pd Pd Pd La Pd Pd Pd La Pd Pd Pd La Pd Pd Pd La Pd Pd Pd La Pd Pd Pd La Pd Pd Pd La Pd Pd Pd La Pd Pd Pd La Pd Pd Pd La Pd Pd Pd La Pd Pd Pd La Pd Pd Pd La Pd Pd Pd La Pd Pd Pd La Pd Pd Pd La Pd Pd Pd La Pd Pd Pd", "substrate_atoms": 90, "positions_from_the_learned_potential_A": [[-14.57, -0.72, 7.64], [-12.99, -2.59, 7.92], [-8.42, -5.74, 8.19], [-1.79, -0.17, 8.19], [-2.26, 2.68, 8.2], [-8.11, -2.89, 8.6], [-4.65, 0.03, 8.59], [-10.6, -2.29, 8.25], [-4.82, 2.58, 8.25], [-10.16, -5.96, 10.07], [-14.79, -0.46, 10.2], [-10.25, -3.32, 10.5], [-3.86, 2.05, 10.49], [-4.09, 4.86, 10.65], [-10.0, -0.55, 10.99], [-6.63, 2.28, 11.0], [-5.0, -0.0, 11.14], [-8.04, -2.54, 11.15], [-11.85, -3.96, 12.43], [-10.2, -5.93, 12.6], [-11.86, -1.41, 12.98], [-5.47, 3.96, 12.98], [-14.65, -0.64, 13.04], [-4.09, 1.44, 13.37], [-9.62, -3.2, 13.37], [-6.67, 1.91, 13.54], [-9.63, -0.58, 13.6], [-4.74, 5.5, 14.95], [-11.87, -3.83, 15.07], [-6.15, 0.52, 15.46], [-8.45, -1.57, 15.53], [-1.38, 1.24, 15.49], [-5.88, 3.29, 15.73], [-11.44, -1.07, 15.71], [-9.58, -3.85, 16.0], [-3.94, 1.57, 16.0], [-8.45, -0.16, 17.69], [-5.55, 5.26, 17.54], [-9.73, -5.16, 18.18], [-3.14, 0.55, 18.07], [-3.44, 3.36, 18.05], [-9.88, -2.27, 17.92], [-6.15, 0.5, 18.2], [-12.17, -1.55, 18.12], [-5.9, 2.98, 18.49], [-6.98, -0.72, 7.64], [-5.4, -2.59, 7.92], [-7.11, 1.74, 8.19], [-9.38, -0.17, 8.19], [-9.85, 2.68, 8.2], [-6.81, 4.59, 8.6], [-12.24, 0.03, 8.59], [-3.0, -2.29, 8.25], [-6.13, -4.9, 8.25], [-8.86, 1.51, 10.07], [-7.2, -0.46, 10.2], [-8.94, 4.16, 10.5], [-11.45, 2.05, 10.49], [-5.4, -2.62, 10.65], [-2.41, -0.55, 10.99], [-7.93, -5.2, 11.0], [-12.59, -0.0, 11.14], [-6.73, 4.94, 11.15], [-10.54, 3.52, 12.43], [-8.89, 1.55, 12.6], [-4.27, -1.41, 12.98], [-6.78, -3.52, 12.98], [-7.06, -0.64, 13.04], [-11.68, 1.44, 13.37], [-8.31, 4.28, 13.37], [-7.97, -5.57, 13.52], [-2.07, -0.55, 13.52], [-6.01, -1.96, 14.89], [-10.55, 3.62, 15.04], [-13.76, 0.57, 15.47], [-7.27, 5.92, 15.43], [-8.96, 1.21, 15.55], [-7.1, -4.08, 15.75], [-3.85, -1.11, 15.78], [-8.32, 3.72, 16.0], [-11.49, 1.54, 15.97], [-0.83, -0.16, 17.57], [-7.05, -2.26, 18.13], [-8.26, 2.39, 18.09], [-10.78, 0.56, 18.11], [-11.03, 3.4, 17.97], [-8.55, 5.25, 18.02], [-13.72, 0.42, 18.23], [-4.68, -1.57, 18.1], [-7.21, -4.69, 18.16], [-5.7, -2.66, 30.76], [-13.74, 0.15, 30.37], [-7.92, -4.55, 30.38], [-11.54, 2.0, 30.37], [-9.89, 2.33, 27.98], [-6.28, -4.19, 28.03], [-12.11, 0.44, 28.03], [-4.1, -2.35, 28.02], [-6.88, -5.78, 25.53], [-5.12, -1.1, 25.53], [-4.66, -3.91, 25.53], [-7.34, -2.97, 25.53], [-5.7, -2.66, 23.05], [-13.76, 0.13, 23.05], [-7.93, -4.52, 23.06], [-11.54, 2.02, 23.05], [-9.91, 2.31, 20.57], [-6.29, -4.23, 20.49], [-6.73, -1.34, 20.67], [-4.0, -2.33, 20.45], [-1.25, 1.08, 30.76], [-9.29, 3.89, 30.37], [-3.47, -0.81, 30.38], [-7.09, 5.74, 30.37], [-5.44, 6.07, 27.98], [-1.83, -0.45, 28.03], [-7.66, 4.18, 28.03], [-8.55, -6.09, 28.02], [-2.43, -2.04, 25.53], [-9.57, -4.84, 25.53], [-0.21, -0.17, 25.53], [-2.89, 0.77, 25.53], [-1.25, 1.07, 23.04], [-9.31, 3.89, 23.03], [-3.48, -0.8, 23.06], [-7.1, 5.75, 23.01], [-5.53, 6.04, 20.54], [-1.86, -0.52, 20.46], [-2.3, 2.32, 20.55], [-8.46, -6.05, 20.65], [-11.06, -0.79, 30.76], [-3.92, 2.02, 30.37], [-4.38, 4.8, 30.38], [-10.62, -3.61, 30.37], [-8.97, -3.28, 27.98], [-11.65, -2.32, 28.03], [-2.29, 2.31, 28.03], [-9.47, -0.48, 28.02], [-3.35, 3.57, 25.53], [-10.48, 0.77, 25.53], [-10.03, -2.04, 25.53], [-12.71, -1.1, 25.53], [-11.07, -0.79, 23.02], [-3.93, 2.02, 23.13], [-4.4, 4.85, 23.07], [-10.62, -3.59, 23.04], [-8.97, -3.28, 20.59], [-11.66, -2.37, 20.46], [-12.15, 0.49, 20.6], [-9.39, -0.49, 20.42], [-6.61, 2.95, 30.76], [-8.37, -1.72, 30.37], [-8.83, 1.06, 30.38], [-6.17, 0.13, 30.37], [-4.52, 0.46, 27.98], [-7.2, 1.42, 28.03], [-6.74, -1.43, 28.03], [-5.02, 3.26, 28.02], [-7.8, -0.17, 25.53], [-6.03, 4.51, 25.53], [-5.58, 1.7, 25.53], [-8.26, 2.64, 25.53], [-6.64, 2.96, 23.08], [-8.39, -1.72, 23.06], [-8.86, 1.08, 23.06], [-6.16, 0.15, 23.11], [-4.51, 0.5, 20.7], [-7.25, 1.34, 20.65], [-7.64, 4.13, 20.41], [-4.86, 3.3, 20.72]], "relaxed_positions_A": [[-14.57, -0.72, 7.64], [-12.99, -2.59, 7.92], [-8.42, -5.74, 8.19], [-1.79, -0.17, 8.19], [-2.26, 2.68, 8.2], [-8.11, -2.89, 8.6], [-4.65, 0.03, 8.59], [-10.6, -2.29, 8.25], [-4.82, 2.58, 8.25], [-10.16, -5.96, 10.07], [-14.79, -0.46, 10.2], [-10.25, -3.32, 10.5], [-3.86, 2.05, 10.49], [-4.09, 4.86, 10.65], [-10.0, -0.55, 10.99], [-6.63, 2.28, 11.0], [-5.0, -0.0, 11.14], [-8.04, -2.54, 11.15], [-11.85, -3.96, 12.43], [-10.2, -5.93, 12.6], [-11.86, -1.41, 12.98], [-5.47, 3.96, 12.98], [-14.65, -0.64, 13.04], [-4.09, 1.44, 13.37], [-9.62, -3.2, 13.37], [-6.69, 1.94, 13.52], [-9.63, -0.58, 13.57], [-4.72, 5.53, 14.91], [-11.88, -3.81, 15.06], [-6.07, 0.58, 15.4], [-8.47, -1.54, 15.51], [-1.33, 1.27, 15.5], [-5.85, 3.34, 15.75], [-11.42, -1.06, 15.73], [-9.58, -3.8, 15.98], [-3.89, 1.57, 15.96], [-8.36, -0.11, 17.67], [-5.44, 5.35, 17.53], [-9.62, -5.09, 18.17], [-3.07, 0.62, 18.05], [-3.34, 3.42, 18.07], [-9.81, -2.23, 17.94], [-6.04, 0.56, 18.15], [-12.09, -1.47, 18.2], [-5.78, 3.03, 18.42], [-6.98, -0.72, 7.64], [-5.4, -2.59, 7.92], [-7.11, 1.74, 8.19], [-9.38, -0.17, 8.19], [-9.85, 2.68, 8.2], [-6.81, 4.59, 8.6], [-12.24, 0.03, 8.59], [-3.0, -2.29, 8.25], [-6.13, -4.9, 8.25], [-8.86, 1.51, 10.07], [-7.2, -0.46, 10.2], [-8.94, 4.16, 10.5], [-11.45, 2.05, 10.49], [-5.4, -2.62, 10.65], [-2.41, -0.55, 10.99], [-7.93, -5.2, 11.0], [-12.59, -0.0, 11.14], [-6.73, 4.94, 11.15], [-10.54, 3.52, 12.43], [-8.89, 1.55, 12.6], [-4.27, -1.41, 12.98], [-6.78, -3.52, 12.98], [-7.06, -0.64, 13.04], [-11.68, 1.44, 13.37], [-8.31, 4.28, 13.37], [-7.99, -5.54, 13.5], [-2.06, -0.57, 13.51], [-6.01, -1.93, 14.92], [-10.58, 3.65, 15.04], [-13.7, 0.62, 15.42], [-7.23, 5.94, 15.42], [-8.89, 1.26, 15.55], [-7.1, -4.04, 15.74], [-3.82, -1.09, 15.76], [-8.32, 3.73, 15.95], [-11.45, 1.54, 15.93], [-0.77, -0.13, 17.57], [-6.96, -2.18, 18.07], [-8.16, 2.46, 18.09], [-10.7, 0.62, 18.06], [-10.95, 3.44, 18.03], [-8.46, 5.28, 17.98], [-13.67, 0.5, 18.19], [-4.57, -1.52, 18.1], [-7.1, -4.6, 18.17], [-5.67, -2.66, 30.75], [-13.71, 0.15, 30.36], [-7.89, -4.55, 30.37], [-11.51, 2.0, 30.36], [-9.86, 2.33, 27.97], [-6.25, -4.18, 28.02], [-12.08, 0.44, 28.02], [-4.07, -2.35, 28.01], [-6.85, -5.78, 25.52], [-5.09, -1.1, 25.52], [-4.63, -3.91, 25.52], [-7.31, -2.97, 25.52], [-5.67, -2.67, 23.04], [-13.73, 0.14, 23.03], [-7.91, -4.53, 23.06], [-11.5, 2.01, 23.04], [-9.85, 2.29, 20.55], [-6.24, -4.26, 20.56], [-6.7, -1.35, 20.64], [-3.97, -2.35, 20.43], [-1.22, 1.08, 30.75], [-9.26, 3.89, 30.36], [-3.44, -0.81, 30.37], [-7.06, 5.74, 30.36], [-5.41, 6.07, 27.97], [-1.8, -0.45, 28.02], [-7.63, 4.18, 28.02], [-8.52, -6.09, 28.01], [-2.4, -2.04, 25.52], [-9.54, -4.84, 25.52], [-0.18, -0.17, 25.52], [-2.86, 0.77, 25.52], [-1.22, 1.07, 23.03], [-9.28, 3.89, 23.01], [-3.45, -0.81, 23.06], [-7.07, 5.74, 23.0], [-5.5, 6.06, 20.52], [-1.85, -0.52, 20.43], [-2.25, 2.31, 20.54], [-8.43, -6.05, 20.63], [-11.03, -0.79, 30.75], [-3.89, 2.02, 30.36], [-4.35, 4.8, 30.37], [-10.59, -3.61, 30.36], [-8.94, -3.28, 27.97], [-11.62, -2.32, 28.02], [-2.26, 2.31, 28.02], [-9.44, -0.48, 28.01], [-3.32, 3.57, 25.52], [-10.45, 0.77, 25.52], [-9.99, -2.04, 25.52], [-12.68, -1.1, 25.52], [-11.04, -0.8, 23.01], [-3.9, 2.02, 23.11], [-4.38, 4.84, 23.06], [-10.6, -3.6, 23.02], [-8.91, -3.27, 20.57], [-11.62, -2.39, 20.47], [-12.1, 0.45, 20.57], [-9.35, -0.5, 20.43], [-6.58, 2.95, 30.75], [-8.34, -1.72, 30.36], [-8.8, 1.06, 30.37], [-6.14, 0.13, 30.36], [-4.49, 0.46, 27.97], [-7.17, 1.42, 28.02], [-6.71, -1.43, 28.02], [-4.99, 3.26, 28.01], [-7.77, -0.17, 25.52], [-6.0, 4.51, 25.52], [-5.54, 1.7, 25.52], [-8.23, 2.64, 25.52], [-6.61, 2.95, 23.06], [-8.36, -1.72, 23.04], [-8.82, 1.07, 23.04], [-6.14, 0.15, 23.08], [-4.47, 0.49, 20.69], [-7.19, 1.34, 20.62], [-7.61, 4.14, 20.41], [-4.83, 3.3, 20.69]], "largest_force_eV_per_A": 0.04}, "notes_on_the_results": {"warnings": ["The joined cell has rearranged, moving an atom of Pt in Pt₂Ge by 1.2 Å, and another search could end elsewhere.", "Alone, the slab of Pt₂Ge has rearranged, moving an atom of Pt by 1.6 Å, much as in the joined cell. Its bare levels are that slab's, and the work is measured against it."]}, "run_times": ["structure search with the learned potential PET-MAD and D3 (170 atoms): 367 s on 16 vCPUs (AMD EPYC).", "r²SCAN+rVV10 relaxation of a slab in our DFT code, 3 runs (80 to 170 atoms): 110 to 563 s each on 16 vCPUs (Intel Xeon).", "r²SCAN+rVV10 single point of a slab in our DFT code (170 atoms): 528 s on 60 vCPUs (AMD EPYC).", "r²SCAN+rVV10 single point of a slab in our DFT code, 2 runs (80 to 90 atoms): 214 to 378 s each on 16 vCPUs (Intel Xeon)."]}